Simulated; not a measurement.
{"material": "amorphous Tm₀.₆B₀.₄O₁.₅ on Si", "family": "amorphous insulators on silicon, germanium and other cubic channels", "design": {"channel": "Si", "host": "Tm", "guest": "B", "share": 0.4, "nitrogen": 0}, "what": "one periodic stack of amorphous Tm₀.₆B₀.₄O₁.₅ and Si(001), with two interfaces", "formula": "Tm29B19O88Si88", "method": "A stack is periodic, with two abrupt interfaces on Si(001), and has no native oxide, interlayer, hydrogen or fixed charge. The insulator has just enough extra anions to take the electrons of the faces' cut bonds. The insulator was melted and quenched between the faces by the learned potential PET-MAD, with every mass set to 25 u, under restraints that keep the channel whole, its back bonds free of anions, the anions apart and the film unpolarised. Then r²SCAN relaxed it for up to about eight steps at one k-point, with the channel's inner planes held, and lined up the two sides by the potentials at their atoms. The insulator's edges are medians over 6 cells of the glass alone, which PET-MAD quenched and r²SCAN relaxed. They are from PBE0 with 1/ε∞ of exact exchange, in one snapshot of PET-MAD's zero-point and 300 K vibrations. The channel's edges are HSE06's at r²SCAN's lattice, with the valence edge raised as spin–orbit coupling raises r²SCAN's. The code is our DFT code, but for the channel's lattice and spin–orbit shift and the glass's ε∞, which are VASP's.", "check_against_measurements": {"summary": "This method failed its check, against internal photoemission from one group on 12 channels and photoemission from seven groups on silicon. Between channels, a change in the insulator's conduction edge over the channel's valence edge was 0.68 eV off (root mean square), where 0.5 was allowed and predicting no change gives 0.70. A change of insulator was 0.69 eV off for electrons, against 0.64, and 0.87 for holes, against 0.92. Without silica, both were about twice as far off as predicting no change. Against internal photoemission, the conduction edges of insulators other than silica lay 0.5 eV too low on silicon, on average, and 0.5 eV too high on germanium. Barriers for holes were 0.7 eV too high on average, and Al₂O₃'s and HfO₂'s on silicon 0.9 to 2.3 eV too high. Nine of the alloy channels weren't compared, SiGe among them. The channel's gap, which the barrier for electrons subtracts, is unchecked, as are the density, the permittivity and the bonds.", "properties": {}}, "known_limit": "Where our DFT code holds a lanthanide's 4f shell in the core, it uses pslibrary's PAW files with an added f projector. That projector was set by agreement with VASP, so a repeat in VASP isn't wholly independent.", "caveats": ["The potential feels no long-range field, and it sets where the ions near the interface end up, and so the interface's dipole. Melting eight pairs again in r²SCAN moved their mean barriers by up to 0.7 eV, and the standard errors leave that out.", "A stack has a gap if r²SCAN gives it over 0.3 eV at its one k-point. The others are averaged in, and the mean is unsound if they are the majority.", "The learned potential treated Tm as Lu. DFT has Tm with its 4f shell in the core, so the edges leave out any 4f levels.", "By our own rule, a cell is partly crystallised if its cations' strongest Bragg peak is over half a perfect crystal's. Glassy ones have 0.15 to 0.4 of it, and some lie between.", "The hybrid's gaps of these glasses can miss those of real films by about 2 eV either way. Silica's is 9.9 eV against a measured 8.9 (Afanas'ev and Stesmans, 2000)."], "this_stack": {"electron_barrier_ev": 1.881, "hole_barrier_ev": 3.843, "r2scan_gap_at_one_k_point_ev": 1.217}, "mean_of_all_stacks": {"electron_barrier_ev": 2.362, "hole_barrier_ev": 3.362, "percent_with_a_gap": 100.0}, "partly_crystallised": false, "strongest_bragg_peak_of_the_cations": 0.237, "mean_atom_of_the_channel_faces": {"bonds_to_insulator_anions": 2.0, "bonds_to_insulator_cations": 0.0, "bonds_along_the_face": 0.0, "share_with_under_four_bonds": 0.0}, "largest_force_left_ev_angstrom": 0.16, "quench_ps": 14.1, "structure_from_learned_potential": {"lattice_angstrom": [[10.88, 0.0, 0.0], [0.0, 10.88, 0.0], [0.0, 0.0, 29.953]], "sites_fractional": [["Si", 0.0331, 0.0259, 0.455], ["Si", 0.2475, 0.228, 0.4548], ["Si", 0.0195, 0.5345, 0.4569], ["Si", 0.2412, 0.7301, 0.4472], ["Si", 0.5138, 0.0216, 0.4485], ["Si", 0.7271, 0.2331, 0.4552], ["Si", 0.5295, 0.5098, 0.4598], ["Si", 0.7292, 0.7263, 0.4595], ["Si", 0.1272, 0.3774, 0.4147], ["Si", 0.373, 0.1242, 0.4041], ["Si", 0.1281, 0.8783, 0.4072], ["Si", 0.3832, 0.6113, 0.4094], ["Si", 0.6314, 0.3779, 0.4086], ["Si", 0.8772, 0.1248, 0.4132], ["Si", 0.6283, 0.8711, 0.4114], ["Si", 0.8724, 0.6274, 0.4095], ["Si", 0.0008, 0.2529, 0.3666], ["Si", 0.2495, 0.9986, 0.3609], ["Si", 0.9969, 0.7535, 0.3636], ["Si", 0.2503, 0.4947, 0.3645], ["Si", 0.5017, 0.2552, 0.3629], ["Si", 0.7532, 0.9986, 0.3655], ["Si", 0.5008, 0.7484, 0.3648], ["Si", 0.7531, 0.502, 0.3628], ["Si", 0.125, 0.125, 0.3178], ["Si", 0.375, 0.375, 0.3178], ["Si", 0.125, 0.625, 0.3178], ["Si", 0.375, 0.875, 0.3178], ["Si", 0.625, 0.125, 0.3178], ["Si", 0.875, 0.375, 0.3178], ["Si", 0.625, 0.625, 0.3178], ["Si", 0.875, 0.875, 0.3178], ["Si", 0.0, 0.0, 0.2724], ["Si", 0.25, 0.25, 0.2724], ["Si", 0.0, 0.5, 0.2724], ["Si", 0.25, 0.75, 0.2724], ["Si", 0.5, 0.0, 0.2724], ["Si", 0.75, 0.25, 0.2724], ["Si", 0.5, 0.5, 0.2724], ["Si", 0.75, 0.75, 0.2724], ["Si", 0.125, 0.375, 0.227], ["Si", 0.375, 0.125, 0.227], ["Si", 0.125, 0.875, 0.227], ["Si", 0.375, 0.625, 0.227], ["Si", 0.625, 0.375, 0.227], ["Si", 0.875, 0.125, 0.227], ["Si", 0.625, 0.875, 0.227], ["Si", 0.875, 0.625, 0.227], ["Si", 0.0, 0.25, 0.1816], ["Si", 0.25, 0.0, 0.1816], ["Si", 0.0, 0.75, 0.1816], ["Si", 0.25, 0.5, 0.1816], ["Si", 0.5, 0.25, 0.1816], ["Si", 0.75, 0.0, 0.1816], ["Si", 0.5, 0.75, 0.1816], ["Si", 0.75, 0.5, 0.1816], ["Si", 0.125, 0.125, 0.1362], ["Si", 0.375, 0.375, 0.1362], ["Si", 0.125, 0.625, 0.1362], ["Si", 0.375, 0.875, 0.1362], ["Si", 0.625, 0.125, 0.1362], ["Si", 0.875, 0.375, 0.1362], ["Si", 0.625, 0.625, 0.1362], ["Si", 0.875, 0.875, 0.1362], ["Si", 0.9993, 0.0013, 0.0899], ["Si", 0.248, 0.2518, 0.091], ["Si", 0.0053, 0.4987, 0.0899], ["Si", 0.2522, 0.7427, 0.0908], ["Si", 0.5017, 0.0031, 0.0921], ["Si", 0.7503, 0.2449, 0.0875], ["Si", 0.5037, 0.4975, 0.0884], ["Si", 0.7501, 0.7491, 0.0908], ["Si", 0.1331, 0.3766, 0.0422], ["Si", 0.3743, 0.126, 0.0481], ["Si", 0.124, 0.8684, 0.0483], ["Si", 0.3763, 0.6209, 0.0423], ["Si", 0.6199, 0.3643, 0.0402], ["Si", 0.876, 0.1182, 0.0394], ["Si", 0.6285, 0.8825, 0.0471], ["Si", 0.8811, 0.6278, 0.046], ["Si", 0.9951, 0.2615, 0.9973], ["Si", 0.2651, 0.9812, 0.0069], ["Si", 0.9821, 0.7745, 0.9988], ["Si", 0.2748, 0.4796, 0.9927], ["Si", 0.4662, 0.2534, 0.994], ["Si", 0.7629, 0.9731, 0.9926], ["Si", 0.4819, 0.7805, 0.0048], ["Si", 0.7808, 0.4745, 0.0055], ["O", 0.9513, 0.1195, 0.8656], ["O", 0.2278, 0.5428, 0.9476], ["O", 0.4869, 0.5152, 0.9096], ["Tm", 0.1628, 0.4482, 0.8426], ["O", 0.3155, 0.793, 0.4862], ["O", 0.6442, 0.7225, 0.6237], ["O", 0.1108, 0.1064, 0.6754], ["B", 0.6214, 0.3832, 0.6243], ["O", 0.012, 0.1572, 0.5889], ["Tm", 0.9328, 0.6899, 0.5448], ["O", 0.576, 0.3123, 0.8429], ["Tm", 0.7518, 0.0726, 0.8711], ["B", 0.2893, 0.7475, 0.6614], ["O", 0.3174, 0.8143, 0.7045], ["O", 0.707, 0.4071, 0.7651], ["O", 0.7332, 0.2823, 0.5057], ["B", 0.0161, 0.4826, 0.6155], ["O", 0.9543, 0.5291, 0.5045], ["O", 0.8706, 0.8697, 0.9855], ["Tm", 0.4595, 0.3841, 0.7871], ["O", 0.9362, 0.845, 0.6057], ["Tm", 0.2008, 0.2087, 0.7703], ["Tm", 0.1932, 0.1784, 0.5533], ["O", 0.5037, 0.0138, 0.6602], ["O", 0.8943, 0.0251, 0.7321], ["O", 0.2932, 0.339, 0.5948], ["Tm", 0.5503, 0.5957, 0.6834], ["O", 0.1579, 0.643, 0.8498], ["B", 0.6748, 0.3471, 0.8665], ["Tm", 0.2688, 0.5385, 0.6132], ["O", 0.7192, 0.6958, 0.7883], ["O", 0.3179, 0.0474, 0.8836], ["O", 0.9966, 0.4964, 0.6606], ["O", 0.4597, 0.9831, 0.4976], ["O", 0.6885, 0.3695, 0.6634], ["O", 0.3627, 0.6279, 0.5614], ["B", 0.4327, 0.4929, 0.8707], ["Tm", 0.5346, 0.7345, 0.8059], ["B", 0.9754, 0.9234, 0.7327], ["Tm", 0.5095, 0.935, 0.9187], ["B", 0.0912, 0.9142, 0.5295], ["O", 0.2709, 0.8421, 0.6283], ["O", 0.0005, 0.8745, 0.6922], ["O", 0.4051, 0.268, 0.6618], ["O", 0.7398, 0.2646, 0.8928], ["B", 0.3388, 0.722, 0.7358], ["O", 0.554, 0.054, 0.8616], ["Tm", 0.1441, 0.5113, 0.7247], ["Tm", 0.5559, 0.2522, 0.5316], ["O", 0.4565, 0.6789, 0.7417], ["B", 0.7536, 0.785, 0.8654], ["O", 0.809, 0.8881, 0.8495], ["O", 0.238, 0.4076, 0.7774], ["O", 0.7865, 0.7657, 0.5067], ["O", 0.9964, 0.867, 0.7723], ["O", 0.0028, 0.3726, 0.5932], ["Tm", 0.2998, 0.8143, 0.555], ["Tm", 0.9417, 0.0126, 0.64], ["B", 0.3809, 0.3782, 0.6852], ["O", 0.9587, 0.5235, 0.7537], ["O", 0.4898, 0.1763, 0.9486], ["O", 0.9867, 0.1663, 0.7864], ["O", 0.5108, 0.8436, 0.5565], ["Tm", 0.9911, 0.7102, 0.6513], ["O", 0.5136, 0.4486, 0.5098], ["Tm", 0.6427, 0.6208, 0.9145], ["O", 0.0477, 0.7367, 0.9536], ["Tm", 0.1247, 0.0853, 0.9046], ["O", 0.3111, 0.1301, 0.6099], ["O", 0.3218, 0.2438, 0.5022], ["O", 0.3807, 0.8903, 0.9866], ["Tm", 0.6207, 0.9254, 0.6163], ["O", 0.3292, 0.9022, 0.8177], ["B", 0.5223, 0.9585, 0.5363], ["O", 0.831, 0.6185, 0.6025], ["O", 0.812, 0.2324, 0.7391], ["Tm", 0.8544, 0.4224, 0.7047], ["Tm", 0.6162, 0.1723, 0.6719], ["B", 0.8666, 0.1272, 0.7664], ["O", 0.6143, 0.6316, 0.4768], ["O", 0.6237, 0.7916, 0.873], ["O", 0.1297, 0.2198, 0.8412], ["O", 0.4665, 0.426, 0.7131], ["O", 0.7634, 0.5191, 0.954], ["O", 0.3666, 0.3627, 0.982], ["Tm", 0.4564, 0.0427, 0.788], ["Tm", 0.1563, 0.7983, 0.8073], ["O", 0.5532, 0.7542, 0.9581], ["Tm", 0.1998, 0.7124, 0.9137], ["O", 0.0719, 0.5784, 0.5938], ["O", 0.5678, 0.4941, 0.6141], ["O", 0.157, 0.9017, 0.8709], ["O", 0.8859, 0.3693, 0.9914], ["B", 0.0589, 0.2158, 0.6846], ["O", 0.9975, 0.9607, 0.5028], ["O", 0.3576, 0.8283, 0.8931], ["O", 0.3144, 0.0742, 0.7386], ["O", 0.3442, 0.4001, 0.8671], ["O", 0.3766, 0.2153, 0.8075], ["O", 0.1841, 0.987, 0.5457], ["O", 0.1335, 0.6325, 0.4618], ["O", 0.4644, 0.5523, 0.8306], ["O", 0.5969, 0.2768, 0.6014], ["O", 0.0889, 0.2987, 0.7159], ["B", 0.3371, 0.2482, 0.6215], ["O", 0.1299, 0.1374, 0.4722], ["O", 0.6054, 0.1373, 0.4635], ["O", 0.1869, 0.0386, 0.967], ["O", 0.5847, 0.9031, 0.7742], ["O", 0.7209, 0.4634, 0.8659], ["O", 0.5807, 0.0492, 0.5587], ["O", 0.1005, 0.7927, 0.5382], ["O", 0.0227, 0.2431, 0.9437], ["B", 0.2943, 0.9216, 0.8664], ["O", 0.3921, 0.663, 0.6512], ["Tm", 0.5491, 0.6243, 0.5567], ["B", 0.9847, 0.2595, 0.6119], ["B", 0.7473, 0.6502, 0.6335], ["Tm", 0.774, 0.8887, 0.7797], ["O", 0.2407, 0.6743, 0.7585], ["O", 0.1795, 0.6665, 0.6673], ["B", 0.6985, 0.2843, 0.7544], ["Tm", 0.8337, 0.546, 0.8127], ["O", 0.9713, 0.4412, 0.8553], ["O", 0.811, 0.6785, 0.8742], ["Tm", 0.4328, 0.2115, 0.8794], ["O", 0.9517, 0.2489, 0.6573], ["O", 0.7503, 0.0481, 0.6444], ["O", 0.7811, 0.0862, 0.7981], ["O", 0.592, 0.2208, 0.7473], ["B", 0.0133, 0.1717, 0.8316], ["O", 0.7039, 0.9998, 0.9432], ["Tm", 0.3082, 0.0057, 0.6721], ["O", 0.2743, 0.4348, 0.6766], ["O", 0.7627, 0.6158, 0.678], ["Tm", 0.8819, 0.3883, 0.9133]]}, "structure_after_r2scan": {"lattice_angstrom": [[10.88, 0.0, 0.0], [0.0, 10.88, 0.0], [0.0, 0.0, 29.953]], "sites_fractional": [["Si", 0.0309, 0.0302, 0.455], ["Si", 0.2472, 0.2302, 0.455], ["Si", 0.016, 0.5375, 0.4567], ["Si", 0.2383, 0.7317, 0.4483], ["Si", 0.5128, 0.0232, 0.4474], ["Si", 0.7235, 0.2353, 0.4556], ["Si", 0.527, 0.5139, 0.4593], ["Si", 0.7258, 0.7306, 0.458], ["Si", 0.1266, 0.38, 0.4155], ["Si", 0.3705, 0.1252, 0.4041], ["Si", 0.1271, 0.8806, 0.4083], ["Si", 0.3805, 0.6145, 0.4098], ["Si", 0.6294, 0.3795, 0.409], ["Si", 0.8751, 0.1273, 0.4135], ["Si", 0.627, 0.8736, 0.4104], ["Si", 0.8702, 0.6292, 0.4095], ["Si", 0.0018, 0.2537, 0.3666], ["Si", 0.2481, 0.9981, 0.3608], ["Si", 0.9971, 0.7545, 0.3638], ["Si", 0.25, 0.4958, 0.3644], ["Si", 0.5012, 0.2551, 0.3629], ["Si", 0.7533, 0.0, 0.3649], ["Si", 0.5001, 0.7482, 0.3644], ["Si", 0.7526, 0.5024, 0.3627], ["Si", 0.125, 0.125, 0.3178], ["Si", 0.375, 0.375, 0.3178], ["Si", 0.125, 0.625, 0.3178], ["Si", 0.375, 0.875, 0.3178], ["Si", 0.625, 0.125, 0.3178], ["Si", 0.875, 0.375, 0.3178], ["Si", 0.625, 0.625, 0.3178], ["Si", 0.875, 0.875, 0.3178], ["Si", 0.0, 0.0, 0.2724], ["Si", 0.25, 0.25, 0.2724], ["Si", 0.0, 0.5, 0.2724], ["Si", 0.25, 0.75, 0.2724], ["Si", 0.5, 0.0, 0.2724], ["Si", 0.75, 0.25, 0.2724], ["Si", 0.5, 0.5, 0.2724], ["Si", 0.75, 0.75, 0.2724], ["Si", 0.125, 0.375, 0.227], ["Si", 0.375, 0.125, 0.227], ["Si", 0.125, 0.875, 0.227], ["Si", 0.375, 0.625, 0.227], ["Si", 0.625, 0.375, 0.227], ["Si", 0.875, 0.125, 0.227], ["Si", 0.625, 0.875, 0.227], ["Si", 0.875, 0.625, 0.227], ["Si", 0.0, 0.25, 0.1816], ["Si", 0.25, 0.0, 0.1816], ["Si", 0.0, 0.75, 0.1816], ["Si", 0.25, 0.5, 0.1816], ["Si", 0.5, 0.25, 0.1816], ["Si", 0.75, 0.0, 0.1816], ["Si", 0.5, 0.75, 0.1816], ["Si", 0.75, 0.5, 0.1816], ["Si", 0.125, 0.125, 0.1362], ["Si", 0.375, 0.375, 0.1362], ["Si", 0.125, 0.625, 0.1362], ["Si", 0.375, 0.875, 0.1362], ["Si", 0.625, 0.125, 0.1362], ["Si", 0.875, 0.375, 0.1362], ["Si", 0.625, 0.625, 0.1362], ["Si", 0.875, 0.875, 0.1362], ["Si", 0.9982, 0.0023, 0.0906], ["Si", 0.2487, 0.2505, 0.0915], ["Si", 0.0049, 0.4989, 0.0895], ["Si", 0.252, 0.7417, 0.0907], ["Si", 0.5039, 0.002, 0.0923], ["Si", 0.7496, 0.2443, 0.088], ["Si", 0.4999, 0.4978, 0.0878], ["Si", 0.7522, 0.7482, 0.0907], ["Si", 0.1302, 0.3711, 0.0426], ["Si", 0.3749, 0.1242, 0.049], ["Si", 0.123, 0.8694, 0.0501], ["Si", 0.3684, 0.617, 0.0397], ["Si", 0.6172, 0.3623, 0.0413], ["Si", 0.8736, 0.1168, 0.0395], ["Si", 0.6293, 0.8802, 0.047], ["Si", 0.8826, 0.629, 0.0446], ["Si", 0.9881, 0.263, 0.9977], ["Si", 0.2625, 0.9817, 0.0086], ["Si", 0.992, 0.7748, 0.9984], ["Si", 0.2652, 0.4665, 0.9905], ["Si", 0.4661, 0.2495, 0.995], ["Si", 0.7684, 0.9673, 0.9928], ["Si", 0.4785, 0.7798, 0.0062], ["Si", 0.7734, 0.4764, 0.0071], ["O", 0.9471, 0.1082, 0.867], ["O", 0.2037, 0.5125, 0.9443], ["O", 0.431, 0.5829, 0.9072], ["Tm", 0.1548, 0.446, 0.8505], ["O", 0.3084, 0.7894, 0.4895], ["O", 0.623, 0.7281, 0.6287], ["O", 0.0977, 0.1136, 0.6777], ["B", 0.6059, 0.3904, 0.6261], ["O", 0.9999, 0.1595, 0.5904], ["Tm", 0.9194, 0.691, 0.5453], ["O", 0.5711, 0.3072, 0.843], ["Tm", 0.7476, 0.0683, 0.8727], ["B", 0.267, 0.7524, 0.6652], ["O", 0.2962, 0.8235, 0.7077], ["O", 0.6903, 0.4095, 0.7674], ["O", 0.7269, 0.2848, 0.5064], ["B", 0.9984, 0.485, 0.6161], ["O", 0.9502, 0.5324, 0.5046], ["O", 0.8797, 0.8684, 0.9825], ["Tm", 0.452, 0.3887, 0.7898], ["O", 0.9066, 0.8444, 0.6097], ["Tm", 0.1876, 0.2162, 0.772], ["Tm", 0.1802, 0.1849, 0.5528], ["O", 0.489, 0.0186, 0.6605], ["O", 0.8892, 0.0326, 0.7336], ["O", 0.2706, 0.3455, 0.5966], ["Tm", 0.5346, 0.6064, 0.6856], ["O", 0.1702, 0.6399, 0.8543], ["B", 0.669, 0.3432, 0.8667], ["Tm", 0.2502, 0.5448, 0.6162], ["O", 0.7034, 0.702, 0.7922], ["O", 0.3133, 0.0503, 0.8845], ["O", 0.9805, 0.4971, 0.6611], ["O", 0.4587, 0.9794, 0.4961], ["O", 0.6742, 0.3771, 0.6652], ["O", 0.3531, 0.6326, 0.5665], ["B", 0.4156, 0.5185, 0.8691], ["Tm", 0.5143, 0.7557, 0.8116], ["B", 0.9689, 0.9297, 0.7345], ["Tm", 0.5077, 0.9435, 0.9226], ["B", 0.0815, 0.9206, 0.5311], ["O", 0.2506, 0.8435, 0.631], ["O", 0.9862, 0.8777, 0.6939], ["O", 0.3922, 0.2779, 0.6617], ["O", 0.7403, 0.2632, 0.8914], ["B", 0.3267, 0.7319, 0.7384], ["O", 0.5489, 0.0572, 0.8633], ["Tm", 0.131, 0.5183, 0.729], ["Tm", 0.5485, 0.2551, 0.5309], ["O", 0.4467, 0.6966, 0.7441], ["B", 0.7495, 0.7849, 0.8666], ["O", 0.8093, 0.8843, 0.8499], ["O", 0.2212, 0.4129, 0.7821], ["O", 0.7824, 0.7737, 0.505], ["O", 0.9941, 0.8745, 0.774], ["O", 0.9849, 0.3757, 0.5932], ["Tm", 0.2889, 0.8185, 0.5573], ["Tm", 0.9264, 0.0163, 0.6421], ["B", 0.3655, 0.3849, 0.687], ["O", 0.9408, 0.533, 0.7538], ["O", 0.4905, 0.1687, 0.9498], ["O", 0.9782, 0.1711, 0.7893], ["O", 0.5013, 0.8473, 0.558], ["Tm", 0.9666, 0.7098, 0.6554], ["O", 0.5079, 0.4563, 0.5103], ["Tm", 0.6258, 0.6236, 0.9141], ["O", 0.0758, 0.7403, 0.9566], ["Tm", 0.1192, 0.0789, 0.9068], ["O", 0.2967, 0.1371, 0.611], ["O", 0.32, 0.2462, 0.5032], ["O", 0.3746, 0.8874, 0.9864], ["Tm", 0.6103, 0.9295, 0.6172], ["O", 0.3222, 0.9087, 0.8163], ["B", 0.5149, 0.9604, 0.5362], ["O", 0.7917, 0.6164, 0.5962], ["O", 0.8027, 0.238, 0.7431], ["Tm", 0.844, 0.4214, 0.7055], ["Tm", 0.5984, 0.1795, 0.6718], ["B", 0.8585, 0.1308, 0.7688], ["O", 0.6123, 0.6352, 0.476], ["O", 0.6219, 0.7986, 0.8755], ["O", 0.121, 0.2207, 0.8448], ["O", 0.4506, 0.4325, 0.7154], ["O", 0.7412, 0.5166, 0.9557], ["O", 0.3703, 0.36, 0.979], ["Tm", 0.4507, 0.055, 0.7859], ["Tm", 0.1482, 0.7977, 0.8122], ["O", 0.5524, 0.7583, 0.9595], ["Tm", 0.2328, 0.7002, 0.9177], ["O", 0.0507, 0.5847, 0.5956], ["O", 0.5478, 0.4997, 0.6173], ["O", 0.1618, 0.8973, 0.8742], ["O", 0.8824, 0.3753, 0.9915], ["B", 0.0434, 0.2223, 0.6864], ["O", 0.9918, 0.9687, 0.5032], ["O", 0.3708, 0.8338, 0.8886], ["O", 0.3061, 0.0886, 0.7378], ["O", 0.3517, 0.4085, 0.8668], ["O", 0.3646, 0.2202, 0.8095], ["O", 0.1763, 0.9919, 0.5473], ["O", 0.1302, 0.6348, 0.4629], ["O", 0.4686, 0.5595, 0.8295], ["O", 0.5856, 0.2849, 0.6021], ["O", 0.0679, 0.3058, 0.7183], ["B", 0.3197, 0.2557, 0.6225], ["O", 0.1281, 0.1416, 0.4731], ["O", 0.602, 0.1392, 0.464], ["O", 0.1864, 0.0465, 0.9695], ["O", 0.5785, 0.9123, 0.7755], ["O", 0.7041, 0.4638, 0.8688], ["O", 0.5706, 0.0529, 0.5589], ["O", 0.0862, 0.7997, 0.5414], ["O", 0.0139, 0.2438, 0.9438], ["B", 0.2955, 0.9253, 0.8663], ["O", 0.3702, 0.6658, 0.657], ["Tm", 0.5387, 0.6239, 0.5573], ["B", 0.9702, 0.2624, 0.6125], ["B", 0.7296, 0.6555, 0.6324], ["Tm", 0.7674, 0.8893, 0.7803], ["O", 0.2324, 0.6778, 0.7616], ["O", 0.158, 0.6707, 0.6716], ["B", 0.6867, 0.2863, 0.7566], ["Tm", 0.8156, 0.5474, 0.814], ["O", 0.9596, 0.4494, 0.8563], ["O", 0.8011, 0.6753, 0.8763], ["Tm", 0.4273, 0.2119, 0.8806], ["O", 0.9372, 0.2535, 0.6582], ["O", 0.7357, 0.0557, 0.6468], ["O", 0.7738, 0.0858, 0.7998], ["O", 0.5808, 0.2213, 0.7484], ["B", 0.0065, 0.1691, 0.8346], ["O", 0.7072, 0.9984, 0.9438], ["Tm", 0.2918, 0.0113, 0.6726], ["O", 0.2561, 0.4378, 0.6797], ["O", 0.7636, 0.6263, 0.6761], ["Tm", 0.872, 0.3947, 0.9153]]}, "definitions": "The barrier for holes is the channel's valence edge less the insulator's, and that for electrons is the insulator's conduction edge less the channel's. By our own rule, the glass's valence edge passes over one filled level for every 20 anions, which in oxides usually puts it 0.2 to 0.7 eV under the highest, and with nitrogen can put it further. Its conduction edge passes over up to as many empty levels that are spread over fewer than ten atoms.", "run_times": ["r²SCAN and HSE06 on the channel's crystal in our DFT code (8 atoms): 26 s on 16 vCPUs (Intel Xeon).", "melt, quench and vibrations of the glass with PET-MAD, 6 runs (110 atoms): 1,004 to 1,323 s each on 4 vCPUs (Intel Xeon).", "r²SCAN relaxation of the glass in our DFT code, 6 runs (110 atoms): 260 to 825 s each on 16 vCPUs (AMD EPYC, Intel Xeon).", "levels of the glass in our DFT code, once with HSE06 and twice with dielectric-dependent PBE0, 6 runs (110 atoms): 285 to 583 s each on 16 vCPUs (AMD EPYC, Intel Xeon).", "melt and quench of the insulator on the channel with PET-MAD, 10 runs (224 atoms): 722 to 1,445 s each on 16 vCPUs (AMD EPYC, Intel Xeon).", "r²SCAN relaxation of the stack in our DFT code, 10 runs (224 atoms): 146 to 671 s each on 16 vCPUs (Intel Xeon)."]}